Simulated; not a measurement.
{"formula": "MgIr2In", "space_group": "Fm-3m", "property": "relaxed structure and formation energy", "method": {"name": "r²SCAN", "program": "our DFT code", "known_error": "On alloys and other crystals with few anions or none in our tests, it missed measured formation enthalpies by 0.05 eV per atom and volumes by 1.5% on average. Its competing phases and elements may have used any of our builds. Put on one zero, their energies agreed within 0.13 meV per atom in nine of ten, but about one magnetic run in fifty ended in another state."}, "notes": ["A learned potential took the relaxation's first steps, and DFT finished it. No distortion of lower symmetry was looked for, except any that an order of spins or orbitals brings, so the crystal may be unstable against one.", "The values with spin–orbit coupling rest on a further run, with no atom moved. All the others leave it out. In our tests on six compounds, our DFT code and VASP differed by 0.01 eV per atom on average in the coupling's effect on the formation energy.", "The hull is built from a list of measured and predicted phases of these elements, in the same method. Most of those were relaxed by a learned potential and then loosely by DFT, which in a few left the potential's cell as it was.", "In our tests the cohesive energies of 22 transition metals missed by 0.4 eV per atom on average, and a compound carries its elements' errors in proportion.", "The states at the Fermi level are averaged over about 0.1 eV.", "The formation energy is relative to hcp Mg, fcc Ir and tetragonal In.", "Our list of phases has no other structure of this formula, so none was compared.", "The relaxed crystal is itself among the listed phases, one from the Materials Project."], "structure": {"cell": {"a": 6.314}, "sites": [["Mg", "4a", 0, 0, 0], ["Ir", "8c", 0.25, 0.25, 0.25], ["In", "4b", 0.5, 0.5, 0.5]], "relaxed_in": "r²SCAN", "before_relaxation": {"source": "a calculated one from the Open Quantum Materials Database", "space_group": "Fm-3m", "cell": {"a": 6.371}, "sites": [["Mg", "4a", 0, 0, 0], ["Ir", "8c", 0.25, 0.25, 0.25], ["In", "4b", 0.5, 0.5, 0.5]]}}, "values": {"formation_energy_eV_per_atom": -0.326, "energy_above_hull_meV_per_atom": 15, "cohesive_energy_eV_per_atom": 4.92, "band_gap_eV": 0.0, "states_at_fermi_level_per_eV_per_atom": 0.26, "unenhanced_sommerfeld_coefficient_mJ_per_K2_per_mol_of_atoms": 0.62, "density_g_per_cm3": 13.81, "volume_Å3_per_atom": 15.73, "magnetic_order": "none", "formation_energy_with_spin_orbit_eV_per_atom": -0.298, "band_gap_with_spin_orbit_eV": 0.0, "states_at_fermi_level_with_spin_orbit_per_eV_per_atom": 0.29, "dimensions_of_bonding": 3, "is_polar": false, "nearest_neighbours_Å": {"Ir–In": 2.73, "Mg–Ir": 2.73}, "neighbours": {"Mg": "8 Ir at 2.73 Å and 6 In at 3.16 Å", "Ir": "4 In at 2.73 Å, 4 Mg at 2.73 Å and 6 Ir at 3.16 Å", "In": "8 Ir at 2.73 Å and 6 Mg at 3.16 Å"}, "lowest_mixture_of_other_formulas": [{"formula": "Mg2Ir3", "space_group": "C2/m", "share_of_atoms": 0.625, "formation_energy_eV_per_atom": -0.377, "structure_is_from": "the Materials Project"}, {"formula": "IrIn2", "space_group": "Fm-3m", "share_of_atoms": 0.375, "formation_energy_eV_per_atom": -0.282, "structure_is_from": "Alexandria"}], "energy_above_that_mixture_meV_per_atom": 15}, "notes_on_the_results": {"notes": ["No lower state came from starting with parallel spins."]}, "run_times": {"relaxation_and_ground_state": ["The learned potential PET-MAD, first guess at the structure, which DFT may not use (4 atoms): 11 s on 4 vCPUs (AMD EPYC).", "Our DFT code, r²SCAN single point, 4 runs (4 atoms): from 6 s (5×5×5 k-mesh, spin-polarised) to 8 s (8×8×8 k-mesh, spin-polarised, light settings) on 4 vCPUs (Intel Xeon), summing to 27 s.", "Our DFT code, r²SCAN relaxation, 2 runs (4 atoms, 4 steps): 8 s (9×9×9 k-mesh) and 17 s (15×15×15 k-mesh) on 4 vCPUs (Intel Xeon).", "Our DFT code, r²SCAN single point with band energies (4 atoms, 9×9×9 k-mesh, bands at 132 k-points): 11 s on 4 vCPUs (Intel Xeon).", "Our DFT code, r²SCAN single point with density of states (4 atoms, 13×13×13 k-mesh): 13 s on 4 vCPUs (Intel Xeon).", "Our DFT code, r²SCAN+SOC single point with density of states (4 atoms, 13×13×13 k-mesh): 11 s on 16 vCPUs (Intel Xeon).", "Together these used 8.7 vCPU-minutes."]}}